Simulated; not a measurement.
{"formula": "TlAgHgBr4", "space_group": "P2_1/m", "property": "relaxed structure and formation energy", "method": {"name": "r²SCAN+rVV10", "program": "our DFT code"}, "notes": ["The values with spin–orbit coupling rest on a further run, with no atom moved. All the others leave it out. In our tests on six compounds, our DFT code and VASP differed by 0.01 eV per atom on average in the coupling's effect on the formation energy.", "The hull is built from a list of measured and predicted phases of these elements, in the same method. Most of those were relaxed by a learned potential and then loosely by DFT, which in a few left the potential's cell as it was.", "In our tests the cohesive energies of 22 transition metals missed by 0.4 eV per atom on average, and a compound carries its elements' errors in proportion.", "Without spin–orbit coupling, which lowers free atoms of Tl, Pb, Bi and Po, the cohesive energy is too high.", "A label such as Br1 counts that element's sites, in the structure's order.", "The formation energy is relative to hcp Tl, fcc Ag, solid Hg and solid Br₂.", "Our list of phases has no other structure of this formula, so none was compared.", "r²SCAN+rVV10 puts Cu's and Ag's filled d levels too high, so such a compound's gap is typically 1 to 2 eV too narrow, and can close."], "caution": "Some of these results are doubtful; see the notes after them.", "values": {"formation_energy_eV_per_atom": -0.591, "energy_above_hull_meV_per_atom": 52, "cohesive_energy_eV_per_atom": 2.33, "band_gap_eV": 2.04, "gap_is_direct": false, "least_direct_gap_eV": 2.18, "density_g_per_cm3": 6.71, "volume_Å3_per_atom": 29.43, "magnetic_order": "none", "formation_energy_with_spin_orbit_eV_per_atom": -0.562, "band_gap_with_spin_orbit_eV": 1.98, "least_direct_gap_with_spin_orbit_eV": 2.16, "dimensions_of_bonding": 3, "is_polar": false, "nearest_neighbours_Å": {"Hg–Br": 2.55, "Ag–Br": 2.57, "Tl–Br": 3.27}, "neighbours": {"Tl": "9 Br at 3.27 to 3.69 Å and 1 Ag at 3.51 Å", "Ag": "4 Br (1 at 2.57, 1 at 2.67 and 2 at 2.81 Å), 1 Hg at 3.13 Å and 1 Tl at 3.51 Å [AgBr₄, with angles of 82, 105, 112 and 130°]", "Hg": "5 Br (1 at 2.55, 2 at 2.65 and 2 at 3.25 Å) and 1 Ag at 3.13 Å [1 more Br at 3.63 Å]", "Br1": "1 Hg at 2.55 Å, 1 Ag at 2.67 Å (Hg–Br–Ag 73°) and 1 Tl at 3.42 Å", "Br2": "1 Ag at 2.57 Å and 4 Tl (1 at 3.27, 1 at 3.41 and 2 at 3.69 Å)", "Br3": "2 Hg at 2.65 and 3.25 Å, 1 Ag at 2.81 Å and 2 Tl at 3.48 and 3.53 Å"}, "lowest_mixture_of_other_formulas": [{"formula": "TlHgBr3", "space_group": "Pnma", "share_of_atoms": 0.714, "formation_energy_eV_per_atom": -0.725, "structure_is_by_analogy": true}, {"formula": "AgBr", "space_group": "Fm-3m", "share_of_atoms": 0.286, "formation_energy_eV_per_atom": -0.436, "structure_is_from": "the Materials Project"}], "energy_above_that_mixture_meV_per_atom": 52}, "structure": {"cell": {"a": 6.433, "b": 7.212, "c": 9, "beta": 99.38}, "sites": [["Tl", "2e", 0.206, 0.25, 0.0413], ["Ag", "2e", 0.3963, 0.25, 0.6978], ["Hg", "2e", 0.8175, 0.25, 0.5669], ["Br", "2e", 0.4494, 0.25, 0.4092], ["Br", "2e", 0.6717, 0.25, 0.9393], ["Br", "4f", 0.0689, -0.0049, 0.712]], "relaxed_in": "r²SCAN+rVV10", "before_relaxation": {"source": "a calculated one from the Alexandria database", "space_group": "P2_1/m", "cell": {"a": 7.243, "b": 7.795, "c": 8.767, "beta": 101.49}, "sites": [["Tl", "2e", 0.2234, 0.25, 0.0593], ["Ag", "2e", 0.2969, 0.25, 0.6753], ["Hg", "2e", 0.7866, 0.25, 0.6527], ["Br", "2e", 0.4826, 0.25, 0.4355], ["Br", "2e", 0.6101, 0.25, 0.9115], ["Br", "4f", 0.0448, 0.0008, 0.7342]]}}, "notes_on_the_results": {"notes": ["DFT reaches this structure both by itself and after a learned potential has taken the relaxation's first steps. No distortion of lower symmetry was looked for, except any that an order of spins or orbitals brings, so the crystal may be unstable against one.", "The crystal's relaxation moved far from the starting structure.", "Through its 9 Br, Tl shares faces with 2 Tl and 1 Ag, edges with 2 Tl and 2 Hg, and corners with 4 Tl, 6 Ag and 5 Hg. Through its 4 Br, Ag shares a face with 1 Tl, an edge with 1 Hg, and corners with 6 Tl and 3 Hg. Through its 5 Br, Hg shares edges with 2 Tl, 1 Ag and 2 Hg, and corners with 5 Tl and 3 Ag.", "No moments survive from a start with parallel spins.", "The band gap is indirect, from the zone-boundary point k = (0.5, 0, −0.5) to a point near k = (0.05, 0, −0.29). The least direct gap lies at a point near k = (0.05, 0, −0.29). Here k is in the reciprocal axes of the conventional cell."], "on_the_method": {"known_error": "On compounds with a large volume per atom in our tests, it missed measured formation enthalpies by 0.06 eV per atom and volumes by 1.7% on average. Its competing phases and elements may have used any of our builds. Put on one zero, their energies agreed within 0.13 meV per atom in nine of ten, but about one magnetic run in fifty ended in another state."}}, "run_times": {"relaxation_and_ground_state": ["The learned potential PET-MAD, first guess at the structure, which DFT may not use (14 atoms): 9 s on 4 vCPUs (Intel Xeon).", "Our DFT code, r²SCAN+rVV10 single point, 3 runs (14 atoms): from 8 s (18 k-points) to 23 s (24 k-points, spin-polarised) on 4 vCPUs (Intel Xeon), summing to 53 s.", "Our DFT code, r²SCAN+rVV10 relaxation, 5 runs (14 atoms): from 7 s (24 k-points, 2 steps) to 26 s (18 k-points, 12 steps) on 16 vCPUs (Intel Xeon), summing to 74 s.", "Our DFT code, r²SCAN+rVV10 single point with band energies, 2 runs (14 atoms, 24 k-points): 9 s (bands at 48 k-points) and 18 s (bands at 82 k-points) on 16 vCPUs (Intel Xeon).", "Our DFT code, r²SCAN+rVV10+SOC single point with band energies (14 atoms, 18 k-points, bands at 14 k-points): 23 s on 16 vCPUs (Intel Xeon).", "Together these used 37 vCPU-minutes."]}}